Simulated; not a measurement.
{"formula": "CuFeBr4", "space_group": "C222_1", "property": "relaxed structure and formation energy", "method": {"name": "r²SCAN+U+rVV10 (U = 2.5 eV on Fe)", "program": "dft", "known_error": "On oxides and halides with a U in our tests, it missed measured formation enthalpies by 0.03 eV per atom and volumes by 2% on average. Its competing phases and elements may have used any of our builds. Put on one zero, their energies agreed within 0.13 meV per atom in nine of ten, but about one magnetic run in fifty ended in another state."}, "notes": ["A learned potential took the relaxation's first steps, and DFT finished it. No distortion of lower symmetry was looked for, except any that an order of spins or orbitals brings, so the crystal may be unstable against one.", "The hull is built from a list of measured and predicted phases of these elements, in the same method. Most of those were relaxed by a learned potential and then loosely by DFT, which in a few left the potential's cell as it was.", "The energies of the metals with a U, and of O₂, F₂ and Cl₂, each have a shift that is fitted to measured formation enthalpies.", "A label such as Br1 counts that element's sites, in the structure's order.", "The formation energy is relative to fcc Cu, Fe's fitted energy and solid Br₂.", "r²SCAN binds monovalent Cu in halides too weakly against divalent Cu and the metal, by 0.3 to 0.5 eV for each Cu atom in our tests against measurement. So it makes the real CuCl, CuBr and CuI unstable, and halides with less Cu too stable.", "In our tests on five chlorides and bromides, the gap in r²SCAN with a U was up to 1.5 eV too narrow.", "r²SCAN+U+rVV10 can choose the wrong magnetic order, or give one to a crystal that really has none."], "structure": {"cell": {"a": 9.113, "b": 9.228, "c": 8.084}, "sites": [["Cu", "4a", 0.1571, 0, 0], ["Fe", "4b", 0, 0.345, 0.25], ["Br", "8c", -0.005, 0.2093, 0.0017], ["Br", "8c", 0.2098, 0.4981, 0.2438]], "relaxed_in": "r²SCAN+U+rVV10 (U = 2.5 eV on Fe)", "before_relaxation": {"source": "a calculated one from the Alexandria database", "space_group": "C222_1", "cell": {"a": 9.486, "b": 9.537, "c": 8.558}, "sites": [["Cu", "4a", 0.1682, 0, 0], ["Fe", "4b", 0, 0.3365, 0.25], ["Br", "8c", 0.0075, 0.2021, 0.0167], ["Br", "8c", 0.2022, 0.4855, 0.2565]]}}, "values": {"formation_energy_eV_per_atom": -0.544, "energy_above_hull_meV_per_atom": 87, "band_gap_eV": 1.04, "gap_is_direct": false, "least_direct_gap_eV": 1.07, "density_g_per_cm3": 4.29, "volume_Å3_per_atom": 28.33, "magnetic_order": "antiferromagnetic", "kind_of_order_is_decided_in_this_method": true, "net_moment_μB_per_formula_unit": 0.0, "dimensions_of_bonding": 3, "is_polar": false, "nearest_neighbours_Å": {"Fe–Br": 2.37, "Cu–Br": 2.4}, "neighbours": {"Cu": "4 Br (2 at 2.40 and 2 at 2.43 Å) [CuBr₄ tetrahedron, angles 105 to 119°]", "Fe": "4 Br (2 at 2.37 and 2 at 2.38 Å) [FeBr₄ tetrahedron, angles 107 to 116°]", "Br1": "1 Fe at 2.37 Å and 1 Cu at 2.43 Å (Fe–Br–Cu 114°)", "Br2": "1 Fe at 2.38 Å and 1 Cu at 2.40 Å (Fe–Br–Cu 113°)"}, "shortest_distances_of_other_pairs_Å": {"Cu–Fe": 3.99}, "lowest_mixture_of_other_formulas": [{"formula": "CuBr2", "space_group": "C2/m", "share_of_atoms": 0.5, "formation_energy_eV_per_atom": -0.422, "structure_is_from": "the Materials Project"}, {"formula": "FeBr2", "space_group": "P-3m1", "share_of_atoms": 0.5, "formation_energy_eV_per_atom": -0.838, "structure_is_from": "the Materials Project"}], "energy_above_that_mixture_meV_per_atom": 87}, "notes_on_the_results": {"notes": ["Through its 4 Br, Cu shares corners with 4 Fe. Through its 4 Br, Fe shares corners with 4 Cu.", "Another structure of this formula, one from OQMD in space group I-4, lies 14 meV per atom below the crystal. That structure has a formation energy of −0.558 eV per atom and 27.7 Å³ per atom, and is listed with 6 atoms in its primitive cell. On its own mesh of k-points, that structure's gap is 1.0 eV in r²SCAN+U+rVV10 (a full calculation may find another magnetic order, and a gap that differs by about 1 eV).", "Occupations of the d shells' natural orbitals, out of 1 for each spin, with U = 2.5 eV on Fe: Fe, majority 1.00 × 5 and minority 0.29, 0.28, 0.25, 0.14, 0.13.", "The band gap is indirect, from the zone-boundary point k = (0.5, 0.5, 0) to a point near k = (0.93, 0, 0.44). The least direct gap lies at the zone-boundary point k = (0, 1, 0.5). Here k is in the reciprocal axes of the conventional cell."]}, "run_times": {"relaxation_and_ground_state": ["The learned potential PET-OMat, first guess at the structure, which DFT may not use (12 atoms): 10 s on 4 vCPUs (AMD EPYC).", "r²SCAN+U+rVV10 single point, 5 runs (12 atoms, 32 k-points): from 17 s (light settings) to 31 s (spin-polarised) on 4 vCPUs (Intel Xeon), summing to 2.1 min.", "r²SCAN+U+rVV10 single point, 10 runs (spin-polarised): from 6 s (24 atoms, 16 k-points, light settings) to 37 s (12 atoms, 128 k-points) on 16 vCPUs, summing to 3.2 min.", "r²SCAN+U+rVV10 relaxation (12 atoms, 54 k-points, spin-polarised, 6 steps): 43 s on 16 vCPUs (Intel Xeon).", "r²SCAN+U+rVV10 single point with band energies, 3 runs (12 atoms, 108 k-points, spin-polarised): from 31 s (bands at 11 k-points) to 42 s (bands at 29 k-points) on 16 vCPUs (Intel Xeon), summing to 1.9 min.", "Together these used 1.7 vCPU-hours."]}}